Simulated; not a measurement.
{"title": "The resistivity that dilute Re adds to CuAl2", "method": "Plane-wave PAW DFT in our DFT code, at 570 eV with a Fermi–Dirac smearing of 0.1 eV. In a small cell of 96 sites, r²SCAN relaxed each defect from one or more shaken starts with no symmetry, and the lowest end was searched for lower electronic and magnetic states in each functional but LAK, which is run without spin, and only where r²SCAN finds no moment. A moment that gains under 0.01 eV is dropped. That form, and up to two within 0.2 eV of it, were then relaxed with their symmetry held in a large cell of 192 sites at the crystal's own lattice, which chose between them. The resistivity is that of a lone defect in the infinite metal, to all orders in the large cell's self-consistent potential (on 3×3×3 k-points), and is averaged over its equivalent sites and orientations. One at.% is one defect for each 100 of the crystal's atoms. PBEsol, RPBE and LAK take the same structure, scaled to their own volume of the crystal. It's the cold, dilute limit, with no phonons, clusters or Kondo effect, and with no spin–orbit coupling unless that is named.", "our tests": "In our r²SCAN tests on about ten symmetric defects in six good metals, a denser mesh or a smearing of 0.04 eV changed the resistivity by at most 2%, and a cell of half the size by at most 4% (or 5% for one very weak scatterer). On 28 impurities' places, about twice as many fresh starts of the same kinds found nothing lower by more than about 0.01 eV, but other kinds of start often did. The functionals' spread is no bound on the error. Where H, B, C, N, O, F, P, S, Cl or Ar stands for a host atom, it was also searched from farther off that site. That found a lower form or pair at about one site in five, as their records say. Other guests had that search only in a few roomy hosts. About 600 of the searched sites also had a wider search in VASP, which led to a still lower form or pair at about 4% of them, so some of the rest probably have one too.", "lab check": "This method passed its lab check on elemental metals. The main method differed from the measured residual resistivities of 67 solutes and vacancies, in 12 elemental metals, by 30% on average, where our limit for passing is 35%. The 6 vacancies were off by a factor of 1.6 on average (5 too high), and the 12 solutes in cobalt by a factor of 1.6 on average (11 too low). The worst was a magnetic solute, too low by a factor of 4.9 in r²SCAN, but within a quarter in three other functionals. The main method differed from 6 less certain values, among them Ru's only two, by a factor of 2.3 on average. We found no measurement for Rh, Ir or a compound.", "host": {"formula": "CuAl2", "structure": "θ phase", "space group": "I4/mcm (140)", "a, b and c in r²SCAN, Å": [6.001, 6.001, 4.8]}, "defects": [{"defect": "Re on the Cu site", "the added resistivity in the dilute limit, in µΩ·cm per at.%, as a mean over directions": {"r²SCAN": 14.9, "PBEsol": 13.9, "RPBE": 13.5, "LAK": 15.4}, "the methods' range, as % of their mean": 13, "that resistivity along each axis, in r²SCAN": {"a": 15.0, "c": 14.6}, "that resistivity from the small cell, in r²SCAN": {"relaxed": 14.7, "with the host's atoms left on their sites": 14.5, "relaxed, with spin–orbit coupling": 14.8}, "the relaxed defect, in r²SCAN": {"nearest atoms' distances from it, Å (and those of their sites in the perfect crystal)": ["2 Cu at 2.50 (2.40)", "8 Al at 2.57 (2.56)"], "largest move of a host atom, Å": 0.1, "swelling of the crystal at a fixed number of sites, Å³, from the stress": 7.4, "Bader charge, e": -4.51, "host atoms' median Bader charges, e": {"Cu": -2.14, "Al": 1.06}}, "search": {"starts": 1}}, {"defect": "Re on the Al site", "the added resistivity in the dilute limit, in µΩ·cm per at.%, as a mean over directions": {"r²SCAN": 20.0, "PBEsol": 18.7, "RPBE": 18.1, "LAK": 20.4}, "the methods' range, as % of their mean": 12, "that resistivity along each axis, in r²SCAN": {"a": 21.6, "c": 16.9}, "that resistivity from the small cell, in r²SCAN": {"relaxed": 19.9, "with the host's atoms left on their sites": 19.4, "relaxed, with spin–orbit coupling": 19.4}, "the relaxed defect, in r²SCAN": {"nearest atoms' distances from it, Å (and those of their sites in the perfect crystal)": ["1 Al at 2.50 (2.38)", "4 Cu at 2.72 (2.67)", "2 Al at 2.82 (3.04)", "4 Al at 2.87 (2.94)", "2 Al at 2.99 (3.07)"], "largest move of a host atom, Å": 0.22, "distance from the site's middle, Å": 0.32, "swelling of the crystal at a fixed number of sites, Å³, from the stress": -4.8, "Bader charge, e": -1.85, "host atoms' median Bader charges, e": {"Cu": -2.1, "Al": 1.06}}, "search": {"starts": 1}}], "where it sits": {"about": "Each place's energy over the lowest one's, in eV, with any host atom that it replaces returned to the crystal. Vibrations are left out, and this doesn't say how much dissolves. The energies depend on the host's chemical potentials, and are given at the two outer bounds, where one of its own point defects costs nothing. A compound that forms a second phase first can stop an eV or more short of either. A functional is left out if those defects lack it, or if in it they would form by themselves. A place that is lowest at both bounds is lowest at any composition, and otherwise these don't settle it.", "at the bound that is rich in Cu": {"on the Cu site": {"r²SCAN": 0.11, "PBEsol": 0.02, "RPBE": 0.0}, "on the Al site": {"r²SCAN": 0.0, "PBEsol": 0.0, "RPBE": 0.18}}, "at the bound that is rich in Al": {"on the Cu site": {"r²SCAN": 0.0, "PBEsol": 0.0, "RPBE": 0.0}, "on the Al site": {"r²SCAN": 1.22, "PBEsol": 1.32, "RPBE": 1.31}}, "halfway between those": {"on the Cu site": {"r²SCAN": 0.0, "PBEsol": 0.0, "RPBE": 0.0}, "on the Al site": {"r²SCAN": 0.55, "PBEsol": 0.65, "RPBE": 0.75}}}, "series": ["The resistivity of Re in place of an atom in conductors for wiring", "The resistivity of foreign atoms on the Cu site of CuAl2", "The resistivity of foreign atoms on the Al site of CuAl2"], "structures, in r²SCAN": {"crystal": {"primitive vectors, Å": [[0.0, 0.0, -4.8004], [3.0007, -3.0007, -2.4002], [-3.0007, -3.0007, 2.4002]], "atoms, Å": ["Cu 0 0 -1.2001", "Cu 0 0 -3.6003", "Al 0.9557 -2.045 -2.4002", "Al -0.9557 -3.9564 -2.4002", "Al -0.9557 -2.045 0", "Al 0.9557 -3.9564 -4.8004"], "supercell, in primitive vectors": [[4, -2, 2], [2, -2, -2], [0, 2, -2]]}, "Re on the Cu site": {"place in the crystal, Å": [0.0, 0.0, -1.2], "nearest atoms, from there": ["Re 0 0 0", "Cu 0 0 -2.498", "Cu 0 0 2.498", "Al 0.945 -2.069 -1.192", "Al -0.945 -2.069 1.192", "Al 0.945 2.069 1.192", "Al 2.069 -0.945 1.192", "Al 2.069 0.945 -1.192", "Al -0.945 2.069 -1.192", "Al -2.069 0.945 1.192", "Al -2.069 -0.945 -1.192", "Cu -3.027 -3.027 0", "Cu 3.027 3.027 0", "Cu -3.027 3.027 0", "Cu 3.027 -3.027 0", "Al -0.973 -3.998 -1.209", "Al -3.998 0.973 -1.209", "Al 3.998 0.973 1.209", "Al 3.998 -0.973 -1.209", "Al 0.973 -3.998 1.209", "Al 0.973 3.998 -1.209", "Al -0.973 3.998 1.209", "Al -3.998 -0.973 1.209"]}, "Re on the Al site": {"place in the crystal, Å": [0.956, -2.045, -2.4], "nearest atoms, from there": ["Re -0.227 -0.227 0", "Cu -0.995 2.097 1.193", "Cu -0.995 2.097 -1.193", "Cu 2.097 -0.995 -1.193", "Cu 2.097 -0.995 1.193", "Al 0.984 0.984 2.236", "Al 0.984 0.984 -2.236", "Al -1.994 -1.994 0", "Al -1.874 0.02 2.34", "Al 0.02 -1.874 -2.34", "Al -1.874 0.02 -2.34", "Al 0.02 -1.874 2.34", "Al 1.014 -2.944 0", "Al -2.944 1.014 0", "Al 2.968 1.062 0", "Al 1.062 2.968 0", "Cu -0.953 2.058 -3.6", "Cu 2.058 -0.953 -3.6", "Cu -0.953 2.058 3.6", "Cu 2.058 -0.953 3.6", "Cu -0.98 -4.007 1.205", "Cu -0.98 -4.007 -1.205", "Cu -4.007 -0.98 1.205", "Cu -4.007 -0.98 -1.205", "Al 4.13 -1.921 0", "Al -1.921 4.13 0"]}}, "run_times": ["r²SCAN relaxation of the perfect crystal in our DFT code (6 atoms): 16 s on 8 vCPUs (AMD EPYC).", "r²SCAN relaxations from several starts, without symmetry, in our DFT code, 2 runs (96 atoms): 804 to 968 s each on 16 vCPUs (Intel Xeon).", "r²SCAN search for lower electronic states in our DFT code, 2 runs (96 atoms): 451 to 661 s each on 16 vCPUs (Intel Xeon, Intel Xeon Platinum 8488C).", "PBEsol stresses of the perfect crystal, for its volume, in our DFT code (6 atoms): 25 s on 8 vCPUs (AMD EPYC).", "PBEsol search for lower electronic states in our DFT code, 2 runs (96 atoms): 308 to 358 s each on 16 vCPUs (Intel Xeon, Intel Xeon Platinum 8488C).", "RPBE stresses of the perfect crystal, for its volume, in our DFT code (6 atoms): 25 s on 8 vCPUs (AMD EPYC).", "RPBE search for lower electronic states in our DFT code, 2 runs (96 atoms): 243 to 276 s each on 16 vCPUs (Intel Xeon, Intel Xeon 6975P-C).", "r²SCAN relaxation in our DFT code, 2 runs (192 atoms): 171 to 283 s each on 16 vCPUs (AMD EPYC, Intel Xeon).", "r²SCAN residual resistivity in our DFT code, 6 runs (96 to 192 atoms): 82 to 842 s each on 16 vCPUs (AMD EPYC, AMD EPYC 9755, AMD EPYC 9R45, Intel Xeon).", "PBEsol residual resistivity in our DFT code, 2 runs (192 atoms): 130 to 364 s each on 16 vCPUs (AMD EPYC, Intel Xeon 6975P-C).", "RPBE residual resistivity in our DFT code, 2 runs (192 atoms): 320 to 782 s each on 16 vCPUs (AMD EPYC, Intel Xeon).", "LAK stresses of the perfect crystal, for its volume, in our DFT code (6 atoms): 29 s on 8 vCPUs (AMD EPYC).", "LAK residual resistivity in our DFT code, 2 runs (192 atoms): 351 to 410 s each on 16 vCPUs (Intel Xeon).", "r²SCAN+SOC residual resistivity in our DFT code (96 atoms): 1,060 s on 16 vCPUs (Intel Xeon 6975P-C).", "r²SCAN single point on the perfect supercell in our DFT code, 2 runs (96 to 192 atoms): 13 to 20 s each on 16 vCPUs (AMD EPYC).", "PBEsol single point on the perfect supercell in our DFT code (192 atoms): 22 s on 16 vCPUs (AMD EPYC).", "RPBE single point on the perfect supercell in our DFT code (192 atoms): 16 s on 16 vCPUs (AMD EPYC).", "r²SCAN stresses of the perfect crystal, for its volume, in our DFT code (6 atoms): 40 s on 8 vCPUs (AMD EPYC).", "r²SCAN+SOC residual resistivity in our DFT code, in which at least one calculation stopped for want of memory: 1,321 s on 16 vCPUs (Intel Xeon Platinum 8488C).", "r²SCAN+SOC residual resistivity in our DFT code (96 atoms): 39 s on one H100."]}